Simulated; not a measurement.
{"property": "core-level binding energies and their shifts (XPS)", "surface": "α-cristobalite SiO₂(101) with 4.9 single silanols per nm²", "species": "NEt3 (triethylamine), adsorbed whole. No atom of it is within bonding distance of the surface. It accepts 1 hydrogen bond.", "structure_from": "r²SCAN+rVV10 in our DFT code relaxed it, after a search with a learned potential. It's the lowest structure found in which the adsorbate stays whole, and its reactions, which may lead lower, weren't searched for. In that functional it lies at -1.03 eV from the clean slab and the free adsorbate.", "series": ["Core levels after adsorption of NEt3 on hydroxylated crystalline oxides, changing the oxide", "Core levels after adsorption of NEt3 on the metals, nitrides and oxides that meet in selective deposition, changing the surface"], "slab": "The slab was cut from the bulk crystal, with two sheets of tetrahedra. Its lowest layers are held at the bulk's places, and their cut bonds are capped with H. Its top was annealed with the learned potential PET-MAD-S 1.6, and r²SCAN+rVV10 then chose among several forms. Here its cell has 64 O, 32 Si, 31 H, 6 C and N in all, on 1.63 nm², which makes 0.61 of the added species per nm².", "definition": "A binding energy is the energy that takes one electron out of that atom's core shell, with the other electrons relaxed and the nuclei held, as in the main line of an X-ray photoelectron spectrum (XPS). It counts from the clean face's vacuum level, with the substrate's own lines held where they are on the clean face, as spectra are aligned in practice. A measured spectrum counts from the sample's Fermi level, and so lies several eV lower, so it's the distances between the lines here, the substrate's included, that compare with one. A shift is this line less the other, so that a positive one is a higher binding energy. Its initial-state part is the change in the depth of the shell's Kohn–Sham level without a hole, and its final-state part is the rest, which is negative where the hole is better screened. Satellites, multiplets and vibrations are left out.", "method": "Plane-wave PAW DFT in VASP 6.6.1, in r²SCAN, HSE06 and PBEsol, all on that one structure, with a cutoff of 450 eV, real-space projectors, Gaussian smearing of 0.05 eV, the Γ point, and the Coulomb kernel cut off across the vacuum. The PAW files are O, Si_GW, H, C and N_GW. Each energy is the difference of two self-consistent total energies, with and without the hole (ΔSCF). The hole is spherical and has no spin, and the rest of the core is frozen. The runs have no spin. The electron leaves the slab. Our own classical correction turns the thin slab, with a hole in every cell, into a thick solid with one hole. It treats the hole as a charge in a layered dielectric (after Komsa and Pasquarello, Phys. Rev. Lett. 110, 095505, 2013), whose permittivity is the slab's own answer to a field in r²SCAN. With a hole the bands' fillings are held, with few or no empty bands, so VASP's warnings of too few bands and of their order are expected. The energy is minimised until a step gains under 3 meV, or for at most 16 steps (twice, if those still gain over 30), in PBEsol from the ground state's orbitals, and then in each other functional from the last one's. That aims at the state which grows out of the ground state, though where the hole pulls an empty level down, electrons can drift into it. Charges are Bader's, from critic2, and count the hole's own. They're only a rough guide to a shift, since a hole makes its atom's basin swell, and the border between two atoms of one element moves easily. So a species' gain of Bader electrons overstates what the hole draws from the slab, most of all where its atom is bonded to the surface. A bond here is a distance within about 0.4 Å of the sum of two covalent radii.", "scale": "The calculation gives only differences, so each functional is made to match one measured line of each element, which no shift depends on: N 1s at 405.52 eV in NH3 gas (as given by Jana and Herbert, 2023); C 1s at 290.84 eV in CH4 gas (as given by Wang and Chong, 2025); O 1s at 539.9 eV in H2O gas (as given by Ozaki et al., 2016); Si 2p3/2 at 107.1 eV in SiH4 gas (our estimate from the 107.3 eV that Ozaki et al., 2016 give for Si 2p, which we take for the doublet's centre).", "known_errors": "Our lab check was on OH, water and small molecules on oxides, half of them on TiO₂. r²SCAN missed 14 measured shifts between two lines of one element in one sample by 0.30 eV on average, or 11% of their mean size (HSE06 by 0.31 eV and PBEsol by 0.29 eV), and by 1.1 at most, and had the right sign in 14 of the 14 of 0.2 eV or more. It missed 4 distances between lines of unlike elements by 0.34 eV on average, or 0.16% (HSE06 by 0.26 eV and PBEsol by 0.53 eV), and by 0.5 at most. That met our own marks. It had no case like this one, with such a species on this sort of substrate, so these values' errors may be larger. On the molecules by which we chose the PAW files, r²SCAN's shifts differed on average from those of all-electron PySCF, whose whole core relaxes, by 0.04 eV for N (1%; 8 molecules; 0.02 eV in the final-state part alone), 0.05 eV for C (1%; 10 molecules; 0.03 eV in the final-state part alone), 0.03 eV for O (2%; 8 molecules; 0.05 eV in the final-state part alone) and 0.18 eV for Si (7%; 6 molecules; 0.11 eV in the final-state part alone). In tests on a few insulators and semiconductors, a line moved by 0.03 eV on average and 0.16 at most with the holes twice as far apart, at the same coverage (21 holes, in PBEsol); by 0.03 eV on average and 0.10 at most with a thicker slab (9 holes, in PBEsol); by 0.01 eV on average and 0.08 at most with a finer k-mesh (15 holes, in PBEsol); by 0.03 eV on average and 0.13 at most with a cutoff of 600 eV and exact projectors (9 holes, in r²SCAN). Between our thin slabs of one compound, the distance of the substrate's own lines from each other varies by up to about 0.4 eV (0.7 in SrTiO₃). No shift of a surface species from a free molecule was checked against measurements, and such a one also has the error of the face's vacuum level. The lines are for this coverage, and include the field of the species in the other cells. In three PBEsol tests outside metals, a quarter of the coverage moved a line by 0.14 to 0.37 eV, or 14 to 27% of the species' change to the vacuum level. A line also depends on its structure: bonds 0.02 Å shorter moved one molecule's Hf 4f by 0.22 eV.", "substrate": {"about": "Its own lines are of a hole on one atom near the clean slab's middle, which is only 4 Å under its outermost atoms, moved by their initial-state shifts to the mean of that element's atoms there.", "binding_energy_eV": {"Si 2p3/2": {"r²SCAN": 108.64, "HSE06": 108.69, "PBEsol": 108.4}, "O 1s": {"r²SCAN": 537.97, "HSE06": 537.95, "PBEsol": 537.94}}, "electronic_permittivity_in_the_slab's_middle_in_r²SCAN": 2.2, "change_of_the_vacuum_level_from_the_clean_face's_in_r²SCAN_eV": -0.63}, "lines": [{"line": "N 1s", "atom": "N1", "which_is": "N in NEt3 (which has no bond to the surface), bonded to 3 C", "atoms_like_it_with_itself": 1, "bond_lengths_ang": {"C": [1.48, 1.48, 1.48]}, "hydrogen_bonds": ["accepted from O, 1.51 Å from the H"], "height_over_the_clean_face's_outermost_heavy_atom_ang": 2.1, "binding_energy_eV": {"r²SCAN": 405.17, "HSE06": 405.24, "PBEsol": 405.31}, "shifts": [{"from": "free NEt3's N bonded to 3 C", "eV": {"r²SCAN": 1.0, "HSE06": 1.0, "PBEsol": 0.97}, "initial-state_part_in_r²SCAN_eV": 1.76, "final-state_part_in_r²SCAN_eV": -0.76}], "in_r²SCAN": {"bader_charge_without_and_with_the_hole_e": [-1.1, -1.13], "species'_gain_of_bader_electrons_with_the_hole": 0.12, "correction_for_the_hole's_images_already_included_eV": 2.29}}, {"line": "C 1s", "atom": "C2", "which_is": "C in NEt3 (which has no bond to the surface), bonded to 2 H, N and C", "atoms_like_it_with_itself": 3, "bond_lengths_ang": {"H": [1.09, 1.1], "N": [1.48], "C": [1.52]}, "height_over_the_clean_face's_outermost_heavy_atom_ang": 2.5, "binding_energy_eV": {"r²SCAN": 291.52, "HSE06": 291.56, "PBEsol": 291.52}, "shifts": [{"from": "free NEt3's C bonded to 2 H, N and C", "eV": {"r²SCAN": 0.47, "HSE06": 0.48, "PBEsol": 0.42}, "initial-state_part_in_r²SCAN_eV": 1.07, "final-state_part_in_r²SCAN_eV": -0.6}], "in_r²SCAN": {"bader_charge_without_and_with_the_hole_e": [0.37, -0.77], "species'_gain_of_bader_electrons_with_the_hole": 0.06, "range_of_the_like_atoms'_initial-state_shifts_from_this_one_eV": [-0.15, 0.03], "correction_for_the_hole's_images_already_included_eV": 2.31}}, {"line": "C 1s", "atom": "C3", "which_is": "C in NEt3 (which has no bond to the surface), bonded to 3 H and C", "atoms_like_it_with_itself": 3, "bond_lengths_ang": {"H": [1.09, 1.09, 1.09], "C": [1.52]}, "height_over_the_clean_face's_outermost_heavy_atom_ang": 1.4, "binding_energy_eV": {"r²SCAN": 290.39, "HSE06": 290.4, "PBEsol": 290.36}, "shifts": [{"from": "free NEt3's C bonded to 3 H and C", "eV": {"r²SCAN": 0.03, "HSE06": 0.03, "PBEsol": -0.03}, "initial-state_part_in_r²SCAN_eV": 0.75, "final-state_part_in_r²SCAN_eV": -0.72}], "in_r²SCAN": {"bader_charge_without_and_with_the_hole_e": [0.0, -1.09], "species'_gain_of_bader_electrons_with_the_hole": 0.05, "range_of_the_like_atoms'_initial-state_shifts_from_this_one_eV": [-0.17, 0.22], "correction_for_the_hole's_images_already_included_eV": 2.23}}], "agreement_of_the_functionals": {"shifts_whose_sign_they_agree_on": 2, "shifts_whose_sign_they_disagree_on": 0, "other_shifts_within_0.1_eV_of_zero_in_one_or_more": 1, "their_mean_span": "0.05 eV, or 10% of the shifts' mean size"}, "structure": {"about": "In Å, with z along the outward normal. The atoms with lines are numbered, and the rest of the species and the slab's nearest atoms follow.", "cell_ang": [[12.857, 0.0, 0.0], [-2.052, 12.692, 0.0], [0.0, 0.0, 23.0]], "atoms": ["N1 0.00 0.00 0.00", "C2 -0.84 1.15 0.40", "C3 -1.16 2.12 -0.73", "C -1.34 -1.81 1.11", "C -0.03 -1.04 1.05", "C 1.39 0.45 -0.25", "C 2.27 -0.60 -0.91", "H -2.19 -1.18 1.37", "H -1.26 -2.59 1.87", "H -1.55 -2.29 0.15", "H 0.19 -0.57 2.02", "H 0.78 -1.74 0.84", "H -0.34 1.68 1.22", "H -1.77 0.76 0.80", "H -0.27 2.59 -1.15", "H -1.80 2.91 -0.35", "H -1.70 1.62 -1.54", "H 1.83 0.78 0.70", "H 1.34 1.31 -0.91", "H 3.23 -0.15 -1.17", "H 1.82 -0.97 -1.83", "H 2.49 -1.45 -0.26", "H -0.58 -0.63 -1.25", "O -1.00 -1.07 -2.12", "O 1.63 -2.59 -3.88", "O -2.11 0.54 -3.89", "O 0.48 0.72 -3.46", "H -0.82 -3.49 -2.30", "O 4.77 1.97 -2.45", "Si -0.77 -0.31 -3.52", "H 8.29 1.19 -2.05", "O 0.94 5.03 -2.37", "H -3.38 -1.24 -2.14", "O 2.84 -4.04 -2.01", "O 3.00 0.90 -4.14", "Si 2.98 -3.40 -3.49", "O 4.23 -2.39 -3.44", "O 8.01 2.11 -2.13", "O -3.26 3.86 -3.44", "H 5.68 1.95 -2.12", "O -0.74 4.05 -4.15", "Si 4.55 1.29 -3.92", "Si 0.80 4.44 -3.87", "O -0.66 -4.43 -2.42", "O 1.64 3.07 -4.03", "Si 1.53 1.51 -4.40"]}, "run_times": ["the ground state of a slab in VASP, in PBEsol and then r²SCAN and then HSE06, with its answer to a field (134 atoms): 1,208 s on 16 vCPUs (Intel Xeon).", "a core hole of a slab in VASP, in PBEsol and then r²SCAN and then HSE06, 3 runs (134 atoms): 707 to 1,006 s each on 16 vCPUs (AMD EPYC, Intel Xeon)."]}